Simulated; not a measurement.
{"formula": "Sb2TeSe2", "space_group": "Pnma", "property": "orbital make-up of the electronic states", "method": {"name": "r²SCAN+rVV10, with Löwdin's projections of the states", "program": "our DFT code", "known_error": "In our tests on 61 crystals, our DFT code and VASP agreed within 0.05 eV on a centre and 1 point on a share nine times in ten, but another choice of orbitals often changes a share by 10 to 60% of itself, and typically moves a centre by 0.1 eV, or by 0.3 for an early metal's d and 0.7 for a metal's p."}, "notes": ["Our DFT code projects the states on free atoms' orbitals, made orthogonal by Löwdin's method, and our own script averages over energy, so counts and shares are approximate.", "A shell's centre is the mean energy of the middle 80% of its filled states, over all its element's atoms, and its marks are the means around their 10% and 90% points. Its count includes its share of the bonds, so a formally empty shell has one too.", "Energies are from the valence-band top, and states are counted down to −17 eV. A shell may have gaps between its marks, so its centre is a mean and needn't be a level. Weight in a distant band can pull a mark far out, and the centre too.", "The shares of the highest filled and the lowest empty state are means over any states that are degenerate with them. Those within 0.3 eV can differ, since a flatter band nearby can outweigh that state.", "The rest of the states lies in shells that aren't named, such as most elements' outer s, or in no orbital, as between the atoms.", "These states are calculated without spin–orbit coupling, which would split Sb 5p, Se 4p and Te 5p.", "The remaining notes are on the crystal's structure and ground state.", "Without spin–orbit coupling, a narrow gap in r²SCAN+rVV10 of a compound of Sb, Te, Hg or Tl can be too wide as well as too narrow."], "caution": "The crystal's structure or ground state is in some doubt; see the notes after the results.", "values": {"filled_shells": {"Sb 5s": {"electrons_per_atom": 1.9, "centre_eV": -9.01, "lower_mark_eV": -13.1, "upper_mark_eV": -2.3}, "Sb 5p": {"electrons_per_atom": 2.6, "centre_eV": null, "lower_mark_eV": null, "upper_mark_eV": -1.6}, "Te 5s": {"electrons_per_atom": 1.9, "centre_eV": -10.94, "lower_mark_eV": -12.0, "upper_mark_eV": -6.7}, "Te 5p": {"electrons_per_atom": 4.2, "centre_eV": -2.31, "lower_mark_eV": -5.7, "upper_mark_eV": -0.6}, "Se 4p": {"electrons_per_atom": 4.5, "centre_eV": -3.01, "lower_mark_eV": -6.5, "upper_mark_eV": -1.0}}, "shares_within_0.3_eV_of_the_valence_band_top_percent": {"Se 4p": 40, "Te 5p": 28, "Sb 5p": 15, "Sb 5s": 15, "Te 5s": 1, "the rest": 3}, "shares_within_0.3_eV_of_the_conduction_band_bottom_percent": {"Sb 5p": 63, "Se 4p": 14, "Te 5p": 7, "Sb 5s": 3, "the rest": 12}, "shares_of_the_highest_filled_state_percent": {"Te 5p": 34, "Se 4p": 33, "Sb 5s": 17, "Sb 5p": 13, "the rest": 2}, "shares_of_the_lowest_empty_state_percent": {"Sb 5p": 61, "Se 4p": 20, "Te 5p": 3, "Sb 5s": 2, "the rest": 14}}, "structure": {"cell": {"a": 8.672, "b": 5.703, "c": 12.73}, "sites": [["Sb", "4c", 0.1565, 0.25, 0.094], ["Sb", "4c", 0.1473, 0.25, 0.7719], ["Te", "4c", 0.3723, 0.25, 0.9305], ["Se", "4c", 0.3705, 0.25, 0.2387], ["Se", "4c", 0.399, 0.25, 0.5992]], "relaxed_in": "r²SCAN+rVV10", "starting_structure": "a calculated one from the Alexandria database"}, "ground_state": {"method": "r²SCAN+rVV10", "program": "our DFT code", "energy_above_hull_meV_per_atom": 92, "magnetic_order": "none"}, "notes_on_the_results": {"notes": ["Part of Sb 5p lies far down, among the s bands, which pull its lower mark down to −10.7 eV, and can pull its centre too, which comes out at −4.20 eV, so neither is given as a value.", "The remaining notes are on the crystal's structure and ground state.", "Another structure of this formula, one from the Materials Project in space group R3m, whose strongest bonds, judged by their lengths, form layers, lies 83 meV per atom below the crystal.", "The ground state's band edges weren't searched for again with spin–orbit coupling, so its gap with that may be too wide."]}, "run_times": {"this_property": ["Our DFT code, r²SCAN+rVV10 single point with density of states (20 atoms, 60 k-points, 350-point k-mesh for the density of states): 78 s on 16 vCPUs (AMD EPYC)."]}}